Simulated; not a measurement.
{"formula": "Ag4SbSe", "space_group": "P4/mmm", "property": "plasma frequency and Fermi velocity", "method": {"name": "r²SCAN", "program": "The DFT code and BoltzTraP2 26.3.1", "known_error": "In our tests on 28 metals, its plasma frequencies missed the measured ones by 13% in the median and were mostly too high, most of all in the magnets Fe and FeSn, at 1.7 and 2.6 times the measured."}, "notes": ["BoltzTraP2 interpolated the bands from 147 irreducible k-points. The sums over the Fermi surface are at 300 K, without spin–orbit coupling. The plasma frequency is Drude's, unscreened. All electrons are taken to have one mean free path λ, which isn't calculated. Correlations that make electrons heavier are left out."], "values": {"plasma_frequency_eV": 3.66, "rms_fermi_velocity_1e5_m_per_s": 8.3, "resistivity_times_mean_free_path_1e-16_ohm_m2": 31.2, "lowest_plasma_frequency_eV": 1.92, "highest_plasma_frequency_eV": 4.27, "resistivity_times_mean_free_path_along_best_axis_1e-16_ohm_m2": 23.1, "resistivity_times_mean_free_path_along_worst_axis_1e-16_ohm_m2": 105}, "structure": {"cell": {"a": 4.247, "c": 7.42}, "sites": [["Ag", "4i", 0, 0.5, 0.2544], ["Sb", "1a", 0, 0, 0], ["Se", "1d", 0.5, 0.5, 0.5]], "relaxed_in": "r²SCAN", "starting_structure": "a calculated one from the Alexandria database"}, "ground_state": {"method": "r²SCAN", "program": "dft", "energy_above_hull_meV_per_atom": 87, "magnetic_order": "none"}, "notes_on_the_results": {"notes": ["The plasma frequency is 4.27 eV in the ab plane and 1.92 along c, with a root mean square of 3.66. On their own k-mesh, these sums have 0.17 states per eV and atom at the Fermi level.", "The resistivity times λ is 23.1 × 10⁻¹⁶ Ω m² in the ab plane and 105 along c, with a harmonic mean of 31.2."]}, "run_times": {"this_property": ["r²SCAN single point with band energies, 2 runs (6 atoms, 384 k-points): 17 s (bands at 65 k-points) and 20 s (bands at 147 k-points) on 4 vCPUs (Intel Xeon).", "r²SCAN single point with band energies (6 atoms, 384 k-points, bands at 320 k-points): 9 s on 16 vCPUs (Intel Xeon).", "BoltzTraP2, band interpolation and Boltzmann transport, 2 runs (6 atoms, 2 bands): 8 s (65 irreducible k-points) and 8 s (147 irreducible k-points) on 4 vCPUs (AMD EPYC).", "Together these used 5.9 vCPU-minutes."]}}